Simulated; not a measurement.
{"material": "amorphous Ge₃₇S₆₃", "family": "chalcogenide glasses", "design": {"Ge": 37, "As": 0, "Sb": 0, "Si": 0, "Ga": 0, "chalcogens": {"S": 100}}, "nominal_atomic_percent": {"Ge": 37, "S": 63.0}, "method": "A learned potential (a NEP fitted to r²SCAN-D3) cooled 16 melts of about 400 atoms from 1400 K at 0.5 K/ps in LAMMPS. The melts were cooled under 0.1 GPa, which was then released. The densities and neighbours are the potential's, at 300 K, over the 16 that stayed amorphous. The mean coordination counts an atom's neighbours, which lie within 1.18 times the sum of the covalent radii. The neighbours are counted in the same way. The rest are means over small cells, which the potential quenched faster. r²SCAN-D3 in the DFT code relaxed the atoms without spin, in a cell whose volume the potential had set, and HSE06 was run on the result. A gap lies between a cell's highest filled and lowest empty levels at Γ. The gap without tail states leaves about four orbitals per hundred atoms out of each band. The formation energy is from the elements' crystals, with no correction. The quench is many orders of magnitude faster than any real melt's, and the glass has no hydrogen or pores, so a deposited film may be denser or lighter. This composition may crystallise or unmix when it is really melted. In tests r²SCAN-D3 lowered the potential's resting cells by 20 to 75 meV/atom, so the potential's structures are approximate.", "check_against_measurements": {"summary": "This method's density was compared with 44 bulk chalcogenide glasses. It was 5% low on average and 12% low at worst, and a change between any two was off by 4.4% (root mean square). Between like glasses of one series it did no better than keeping the volume of an atom constant. The error follows the composition, for a reason that is unchecked. Ge–As–Se glasses with at most 25% Ge and at least 60% Se were 6 to 10% too light and GeS₂ 12%, while selenides with 33 to 40% Ge were within 2%, glasses with Ga within about 3%, and tellurides 0 to 5% too light. The number density is the same quantity over the known mean mass, so it has the same errors. No deposited film was compared, and nor was any gap, formation energy or coordination number.", "properties": {"density": {"bar": "met", "least_change_taken_as_resolved": "13%"}, "number density": {"bar": "met", "least_change_taken_as_resolved": "13%"}}}, "density_g_per_cm3": {"mean": 2.83, "standard_error": 0.013}, "atoms_per_nm3": {"mean": 36.206, "standard_error": 0.161}, "mean_coordination": {"mean": 2.71, "standard_error": 0.004}, "formation_energy_ev_per_atom": {"mean": -0.27, "standard_error": 0.004}, "r2scan_gap_ev": {"mean": 1.031, "standard_error": 0.11}, "r2scan_gap_without_tail_states_ev": {"mean": 2.154, "standard_error": 0.058}, "hse06_gap_ev": {"mean": 1.553, "standard_error": 0.126}, "hse06_gap_without_tail_states_ev": {"mean": 2.773, "standard_error": 0.066}, "each_glass_density_g_per_cm3": [2.769, 2.796, 2.818, 2.817, 2.887, 2.861, 2.869, 2.841, 2.85, 2.781, 2.697, 2.855, 2.828, 2.854, 2.892, 2.866], "neighbours": {"Ge": {"Ge": {"number": 0.209, "distance_angstrom": 2.586}, "S": {"number": 3.557, "distance_angstrom": 2.271}}, "S": {"Ge": {"number": 2.089, "distance_angstrom": 2.271}}}, "small_cells": {"asked": 6, "relaxed": 6, "with_hse06": 6, "whose_relaxation_ended_early": 0, "with_crystalline_order": 0}, "run_times": ["a learned potential's quench at 0.5 K/ps in LAMMPS, 4 melts to a run, 4 runs (400 atoms): 6,457 to 7,857 s each on 4 vCPUs (AMD EPYC, Intel Xeon).", "a learned potential's quench of 6 small cells in LAMMPS (81 atoms): 324 s on 4 vCPUs (AMD EPYC).", "r²SCAN-D3 relaxation, 6 runs (81 atoms): 57 to 189 s each on 16 vCPUs (AMD EPYC).", "r²SCAN-D3 single point, 6 runs (81 atoms): 6 to 14 s each on 16 vCPUs (AMD EPYC, Intel Xeon).", "HSE06 single point, 6 runs (81 atoms): 22 to 55 s each on 16 vCPUs (AMD EPYC, Intel Xeon)."]}